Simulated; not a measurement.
{"formula": "SrLa4Ag5", "space_group": "P4/mmm", "property": "Bader charges", "method": {"name": "r²SCAN, with Bader's analysis of the density", "program": "our DFT code", "known_error": "In our tests on over 100 crystals, our DFT code's and VASP's mean charges of an element differed by 0.01 e in the median, and by about 0.3 e at most, in perchlorates, where our DFT code's match a calculation with all the electrons."}, "notes": ["A Bader charge is not an oxidation state: in a salt it's usually smaller, and in an alloy it also counts how the atoms share the space.", "Our own script averages the atoms' charges, and gives any maximum of the density on a bond between two like atoms of a non-metal or metalloid to those atoms.", "Electrons between the atoms, as in an electride, count as an atom's unless the density has a maximum there."], "values": {"mean_charges_e": {"Sr": 1.28, "La": 1.33, "Ag": -1.32}, "mean_basin_volumes_Å3": {"Sr": 21.7, "La": 24.9, "Ag": 32.1}}, "structure": {"cell": {"a": 3.831, "c": 19.195}, "sites": [["Sr", "1a", 0, 0, 0], ["La", "2g", 0, 0, 0.203], ["La", "2g", 0, 0, 0.4016], ["Ag", "1d", 0.5, 0.5, 0.5], ["Ag", "2h", 0.5, 0.5, 0.1098], ["Ag", "2h", 0.5, 0.5, 0.3014]], "relaxed_in": "r²SCAN", "starting_structure": "a calculated one from the Alexandria database"}, "ground_state": {"method": "r²SCAN", "program": "our DFT code", "energy_above_hull_meV_per_atom": 16, "magnetic_order": "none"}, "run_times": {"this_property": ["Our DFT code, r²SCAN single point with Bader charges (10 atoms, 324 k-points): 33 s on 4 vCPUs (AMD EPYC)."]}}